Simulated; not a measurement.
{"title": "F• breaking the Si–Ge dimer bond of (*Ge)(*GeF)(*Si)SiF, from the Si side, on Si₀.₅Ge₀.₅(100)-(2×1), with one F on each dimer atom, at site 2", "sort": "a radical's attack on a dimer bond", "process": "chemical etching, by neutral molecules or atoms in a vacuum, with no ions, light or solvent", "equation": "(*Ge)(*GeF)(*Si)SiF + F(g) → (*Ge)(*Si)SiF₂ + *GeF•", "notation": "A star marks an atom that is bound to the rest of the solid, a dot a dangling bond, and (g) one molecule or atom in the gas.", "surface": "Si₀.₅Ge₀.₅(100)-(2×1), with one F on each dimer atom. It was made from the H-ended face, with F in place of each H.", "molecules": ["F, fluorine atom"], "series": [{"series": "A radical breaks one of a surface atom's bonds (the surface: Si₀.₅Ge₀.₅(100)-(2×1), with one F on each dimer atom; the site: 2; the bond: to *GeF (a dimer bond); the atom's end groups: F; the atom's bonds to the solid: 3; the atom that the radical attacks: the reacting one)", "what_changes": "the etchant", "here": "F"}, {"series": "A radical breaks one of a surface atom's bonds (the etchant: F; the surface: Si₀.₅Ge₀.₅(100)-(2×1), with one F on each dimer atom; the site: 2; the atom's end groups: F; the atom's bonds to the solid: 3; the atom that the radical attacks: the reacting one; the kind of bond: one to the solid)", "what_changes": "the bond", "here": "to *GeF (a dimer bond)"}, {"series": "A radical breaks one of a surface atom's bonds (the etchant: F; the atom's end groups: F; the atom's bonds to the solid: 3; the atom that the radical attacks: the reacting one; the kind of bond: one to the solid)", "what_changes": "the surface and its site, and where an atom has unlike bonds the one that breaks", "here": "Si₀.₅Ge₀.₅(100)-(2×1), with one F on each dimer atom; site 2; (*Ge)(*GeF)(*Si)SiF; bond to *GeF (a dimer bond)"}, {"series": "A radical breaks one of a surface atom's bonds (the etchant: F; the surface: Si₀.₅Ge₀.₅(100)-(2×1), with one F on each dimer atom; the site: 2; the atom's end groups at first: F; the atom that the radical attacks: the reacting one; the kind of bond: one to the solid; the earlier steps' gas: F₂)", "what_changes": "the number of earlier steps on that atom, and where an atom has unlike bonds the one that breaks", "here": "0, (*Ge)(*GeF)(*Si)SiF, bond to *GeF (a dimer bond)"}, {"series": "A radical breaks one of a surface atom's bonds (the etchant: X; the surface: Si₀.₅Ge₀.₅(100)-(2×1), with one X on each dimer atom; the site: atom 49, (*Ge)(*GeX)(*Si)SiX; the bond: to *GeX (a dimer bond); the atom's end groups: X; the atom's bonds to the solid: 3; the atom that the radical attacks: the reacting one)", "what_changes": "the halogen X", "here": "F"}], "method": {"slab": "The slab was cut from the bulk crystal, with 7 atomic layers and an H-capped back. The lowest 2 layers and their H are held. For this record DFT relaxed all but the 32 held atoms of the slab's 80 (Ge₂₈Si₂₈H₁₆F₈), in a periodic cell of 11.07 by 11.07 Å at 90° (1.22 nm²) that is 25 Å high.", "dft": "Plane-wave PAW DFT, with a cutoff of 570 eV (around which the plane waves fade out), a 2×2 mesh of k-points shifted from Γ by 0.5 and 0.5 of a step, Gaussian smearing of 0.01 eV and a dipole correction. Each gas is one molecule in a box, at the same cutoff. Structures were converged on r²SCAN+rVV10's own forces, to 0.03 eV/Å unless a doubt says otherwise, by our optimiser, in which a learned potential only chooses the next point. Each energy is then a single point with a search for lower electronic states, magnetic ones included. The values in HSE06-D3(BJ), rev-vdW-DF2 and RPBE are such single points on r²SCAN+rVV10's structures, and not those methods' own minima or saddles. RPBE has no dispersion term, so can put a state that dispersion binds, as it does a large adsorbed molecule, far too high. The values on a finer k-mesh are single points on the same structures.", "search": "Paths were searched with the potential PET-MAD (PET-MAD-S 1.6, learned from r²SCAN without spin), with D3(BJ) added. From 1 choice of reacting atoms it relaxed 97 poses with the bonds half made, tried to climb from 5 of them to saddles, and drove the bonds from 10 other starts, and found 13 paths, repeats included. The lowest paths, if any, were then tried in DFT. A lower path, or another reaction altogether, may exist. Any barrier between the gas and the path's start wasn't searched for in DFT. Beside those counts, a second search from 23 new starts, with another learned potential, offered DFT one further path. Paths that begin after some other reaction were refused. The lowest product was also sought by a second search, from new starts. Products with no other broken bond were also sought from every side of the bond. DFT's best path from those searches strayed from the named mechanism, with its top at -3.08 eV from the reactants apart in r²SCAN+rVV10. In a further try DFT led the etchant to the bond along 5 open lines, which PET-MAD had helped to choose. On a line, one of the etchant's atoms was held near points 0.2 Å apart while the rest relaxed roughly, and was then let go. Saddles were sought freely from the humps of any line that ended as asked. Of 5 starts, 4 gave the step's new bonds with no other change, and 1 took the etchant to another atom or bond. The path that is given came from that try.", "clusters": "A value “on a cluster” is the slab's in HSE06-D3(BJ), plus the named method's less HSE06-D3(BJ)'s on H12F3Ge5Si4, which is cut from each structure around the reacting atoms, with H on its 12 cut bonds. A gas is its own cluster. Those runs are the DFT code's, all-electron and scalar-relativistic, with the functionals in x2c-TZVPPall with added diffuse functions, and with no counterpoise correction. Whatever the cluster leaves out, such as most of a molecule's binding by dispersion, stays the hybrid's. As a test of the cut, the change from r²SCAN+rVV10 to HSE06-D3(BJ) in the reaction energy differs by 0.09 eV between cluster and slab, or 2% of that value.", "zero_point_terms": "They are harmonic, from the vibrations of 9 atoms at and around the reacting bonds, with all the others held.", "warnings": "The optimiser's points go through the program's interface for dynamics, which can warn of a trajectory's energy whenever the search jumps to an unrelated structure. A real change of electronic state at a given structure shows against its single point, and is then listed as a doubt."}, "known_errors": ["For five abstractions of H from silanes and germane by H or Br atoms in the gas, whose measured activation energies are 0.03 to 0.22 eV, r²SCAN+rVV10 and HSE06-D3(BJ) gave no barrier, and CCSD(T) on r²SCAN+rVV10's paths was 67% too low, so all missed our mark. The highest step of one atom's removal didn't predict the measured activation energies of eight whole etches of Si and SiO₂, and missed our mark. Three of those, all by halogens or their atoms, had a stage for which no path to a stable product was found, and the other five were off by 0.8 eV on average (about 80%).", "In a random 44 steps with a whole barrier, a harder search from another seed moved that by a mean 0.04 eV (3%), and lowered no highest saddle by over 0.05 eV, but in two it found only a barrier 0.3 or 0.5 eV (5 or 48%) higher. Of eight with a partial or stray path, it lowered one by 1.05 eV (75% of those barriers' mean). Of 11 with no barrier, it gave a saddle in one. ", "Energies are electronic ones, extrapolated to no smearing, with no zero-point, thermal or entropy terms and no spin–orbit coupling. They hold for this slab and coverage, and the slab's size wasn't varied for this case."], "doubts": ["Semilocal DFT spreads an unpaired electron too widely, which usually lowers a radical's barriers, and can remove them.", "The alloy is one random arrangement, with each layer half Ge and every dimer Si–Ge, whereas Ge gathers at a real face."], "reacting_bonds": {"mechanism_searched": "The radical binds to the reacting Si atom, and the bond parts. An attack on the bond's other atom is another step.", "site_and_mechanism": "directly", "bonds_to_form": ["Si49–F81"], "bonds_to_break": ["Si49–Ge52"]}, "outcome": "No barrier was found along this path. DFT followed it to the reacted state. It starts 0.16 eV below the reactants apart, with the gas's nearest atom 3.1 Å from one of the surface's. The etchant was led in along one line, and was let go 2.0 Å from the atom at which it was aimed. From any point to a later one the energy rose by no more than 0.01 eV. On that line the radical first bound to the bond's other atom, and was led on from there. Along another line, on which it was led straight to its own atom, the bond also parted with no barrier. A free etchant may well be drawn to another atom first.", "values": [{"quantity": "barrier from the path's start to its end", "definition": "No saddle was found, in r²SCAN+rVV10. The other methods didn't test that.", "eV": {"r²SCAN+rVV10": 0.0}}, {"quantity": "reaction energy", "definition": "The energy of the path's end less that of the reactants apart. It's negative where the step releases energy. The product is the minimum in which this path ends, and may not be the lowest.", "eV": {"r²SCAN+rVV10": -4.57, "HSE06-D3(BJ)": -4.27, "rev-vdW-DF2": -4.7, "RPBE": -4.01, "ωB97M-V on a cluster": -4.5, "r²SCAN+rVV10 on a finer k-mesh": -4.56}, "agreement": "The slab's 3 methods with dispersion agree on the sign, and span 0.43 eV, or 9% of r²SCAN+rVV10's value. RPBE, without dispersion, has the same sign as r²SCAN+rVV10.", "zero_point_term_to_add_eV": {"r²SCAN+rVV10": 0.06}}], "notes": ["A separate search over sites and conformers found no product of this equation alone that lies more than 0.05 eV below this path's."], "states": {"about": "All of these are r²SCAN+rVV10's, unless a key names another method. An atom's number is its place in the cell, and a bonded neighbour is any atom within about 1.3 times the sum of the covalent radii, which at a saddle can be a mere contact. Energies count from the surface before the step, with any arriving gas far away. Bader's charges are left out where their basins were doubtful, and on a slab with covalent bonds between like atoms, where their signs can mislead. Löwdin's are on another scale, and are too positive by the electrons that their orbitals miss, as their mean shows. Atoms' moments are Hirshfeld's. A slab's gap and edges are those of the whole thin slab at its k-points, surface states and underside included, so they aren't the material's own. Those points omit Γ, so they can overstate even the slab's gap, and serve only to compare states. The dipole is the whole cell's, and is positive where its positive end is on top.", "in_order": [{"state": "the surface before the step", "is": "a minimum", "lengths_Å": {"Si49–Ge52": 2.47}, "bonded_neighbours_Å": {"Si49": "F73 1.59, Si42 2.36, Ge41 2.39, Ge52 2.47", "Ge52": "F76 1.74, Ge44 2.44, Ge45 2.45, Si49 2.47"}, "loewdin_charges_e": {"Si49": 0.76, "Ge52": 0.58, "mean of all atoms": 0.04}, "gap_eV": {"r²SCAN+rVV10": 1.4, "HSE06-D3(BJ)": 1.82}, "band_edges_from_the_vacuum_eV": {"r²SCAN+rVV10": {"highest_filled": -7.02, "lowest_empty": -5.61}, "HSE06-D3(BJ)": {"highest_filled": -7.36, "lowest_empty": -5.54}}, "dipole_e_Å": -1.38}, {"state": "the arriving gas", "is": "an atom of F", "bonded_neighbours_Å": {"F81": "none"}, "loewdin_charges_e": {"F81": 0.0, "mean of all atoms": 0.0}, "moments_muB": {"molecule": 1.0, "F81": 1.0}}, {"state": "the path's start", "is": "no minimum, but the outer end of the line along which the etchant was led", "energy_eV": -0.16, "lengths_Å": {"Si49–F81": 4.16, "Si49–Ge52": 2.48}}, {"state": "the path's end", "is": "a minimum", "energy_eV": -4.57, "lengths_Å": {"Si49–F81": 1.6, "Si49–Ge52": 4.09}, "bonded_neighbours_Å": {"Si49": "F73 1.59, F81 1.60, Si42 2.34, Ge41 2.38", "Ge52": "F76 1.79, Ge44 2.47, Ge45 2.48", "F81": "Si49 1.60"}, "loewdin_charges_e": {"Si49": 1.28, "Ge52": 0.59, "F81": -0.46, "mean of all atoms": 0.04}, "moments_muB": {"cell": 1.0, "Ge52": 0.5}, "gap_eV": {"r²SCAN+rVV10": 0.86, "HSE06-D3(BJ)": 1.27}, "dipole_e_Å": -1.19}]}, "structures": {"about": "Positions in Å of the reacting groups and the atoms that hold them, with the vacuum along +z. The minima and saddles are r²SCAN+rVV10's. The slab is periodic in its plane, so two bonded atoms may be printed a cell apart.", "the path's start": "Ge41 4.21 4.11 13.97; Si42 6.97 6.86 13.84; Ge44 6.84 1.41 13.96; Ge45 9.67 4.23 13.88; Si49 6.04 5.13 15.13; Ge52 7.76 3.34 15.15; F73 5.64 5.60 16.59; F76 8.23 2.89 16.76; F81 7.78 5.08 18.91", "the path's end": "Ge41 4.17 4.11 13.95; Si42 6.96 6.91 13.81; Ge44 6.83 1.38 13.93; Ge45 9.68 4.23 13.85; Si49 5.55 5.61 15.16; Ge52 8.41 2.69 15.32; F73 4.61 6.60 15.97; F76 9.68 1.43 15.42; F81 6.42 4.80 16.23"}, "run_times": ["r²SCAN+rVV10 relaxation, with the learned potential PET-MAD choosing the steps, 6 runs (80 to 81 atoms): 42 to 1,806 s each on 16 vCPUs (AMD EPYC, Intel Xeon, Intel Xeon 6975P-C).", "r²SCAN+rVV10 single point, with a search for lower electronic states, 14 runs (80 to 81 atoms): 64 to 1,225 s each on 16 vCPUs (AMD EPYC, Intel Xeon).", "search for the step's paths with the learned potential PET-MAD and D3(BJ) (81 atoms): 2,359 s on 16 vCPUs (AMD EPYC).", "starts for a second search with the learned potential PET-MAD and D3(BJ) (81 atoms): 150 s on 8 vCPUs (AMD EPYC).", "searches for saddles and their ends with a learned potential, and not DFT (81 atoms): 15 s on one shared H100.", "single points on a second search's paths with the learned potential PET-MAD and D3(BJ) (81 atoms): 41 s on 4 vCPUs (AMD EPYC).", "r²SCAN+rVV10 relaxation of a molecule in the DFT code, with the learned potential PET-MAD choosing the steps (1 atoms): 19 s on 8 vCPUs (AMD EPYC).", "r²SCAN+rVV10 single point of a molecule in the DFT code, with a search for lower electronic states, 2 runs (1 atoms): 22 to 42 s each on 8 vCPUs (AMD EPYC).", "r²SCAN+rVV10 search for saddles and their ends in the DFT code, with the learned potential PET-MAD choosing the steps (81 atoms): 4,367 s on 16 vCPUs (AMD EPYC).", "search for the lowest product with the learned potential PET-MAD and D3(BJ) (81 atoms): 108 s on 16 vCPUs (AMD EPYC).", "first guesses at the step's saddles with the learned potential PET-MAD and D3(BJ) (81 atoms): 180 s on 16 vCPUs (AMD EPYC).", "relaxations with a learned potential, and not DFT (81 atoms): 27 s on one shared H100.", "checks of the proposed structures with the learned potential PET-MAD and D3(BJ) (81 atoms): 16 s on 8 vCPUs (AMD EPYC).", "rev-vdW-DF2 single point of a molecule in the DFT code, with a search for lower electronic states (1 atoms): 17 s on 8 vCPUs (AMD EPYC).", "RPBE single point of a molecule in the DFT code, with a search for lower electronic states (1 atoms): 8 s on 8 vCPUs (AMD EPYC).", "HSE06-D3(BJ) single point of a molecule in the DFT code, with a search for lower electronic states (1 atoms): 10 s on 8 vCPUs (AMD EPYC).", "rev-vdW-DF2 single point, with a search for lower electronic states, 2 runs (80 to 81 atoms): 61 to 171 s each on 16 vCPUs (AMD EPYC).", "RPBE single point, with a search for lower electronic states, 2 runs (80 to 81 atoms): 67 to 296 s each on 16 vCPUs (AMD EPYC, Intel Xeon).", "HSE06-D3(BJ) single point, with a search for lower electronic states (80 atoms): 24 s on one H200.", "rev-vdW-DF2 single points on 4 structures in the DFT code, with a search for lower electronic states (81 atoms): 549 s on 16 vCPUs (AMD EPYC).", "RPBE single points on 4 structures in the DFT code, with a search for lower electronic states (81 atoms): 452 s on 16 vCPUs (Intel Xeon).", "HSE06-D3(BJ) single points on 4 structures in the DFT code, with a search for lower electronic states (81 atoms): 89 s on one H200.", "r²SCAN+rVV10 single points on 4 structures in the DFT code, with a search for lower electronic states (81 atoms): 1,664 s on 32 vCPUs (Intel Xeon).", "r²SCAN+rVV10 force constants by finite differences in the DFT code, 6 runs (80 to 81 atoms): 634 to 1,923 s each on 16 vCPUs (AMD EPYC, Intel Xeon).", "r²SCAN+rVV10 force constants by finite differences in the DFT code (1 atoms): 24 s on 8 vCPUs (AMD EPYC).", "search for open lines to the bond with the learned potential PET-MAD and D3(BJ) (81 atoms): 1,130 s on 16 vCPUs (AMD EPYC).", "r²SCAN+rVV10 search for a direct attack in the DFT code, with the learned potential PET-MAD choosing the steps, 5 runs (81 atoms): 5,016 to 12,725 s each on 16 vCPUs (Intel Xeon).", "search for an intact product with the learned potential PET-MAD and D3(BJ) (81 atoms): 235 s on 16 vCPUs (AMD EPYC).", "HSE06-D3(BJ) single point, with a search for lower electronic states (81 atoms): 449 s on 16 vCPUs (AMD EPYC).", "r²SCAN+rVV10 single point, with a search for lower electronic states (81 atoms): 504 s on 32 vCPUs (Intel Xeon).", "single points of a molecule or a capped cluster in HSE06-D3(BJ), ωB97M-V, r²SCAN+rVV10, in a triple-zeta basis, in the DFT code, 3 runs (1 to 24 atoms): 3 to 190 s each on 8 vCPUs (AMD EPYC, Intel Xeon)."]}